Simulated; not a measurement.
{"fragment": "I", "formula": "I", "face": "ScSi(010)", "about": "Part of a network of reactions for the thermal atomic layer deposition of ScSi on itself. The slab was cut from the crystal at rev-vdW-DF2's lattice (a = 3.975, b = 9.870, c = 3.658 Å), and is 7.6 Å thick, with its lowest 50% of atoms held and Sc and Si outermost. In rev-vdW-DF2 it had the lowest surface energy of 26 endings of 9 low-index faces that aren't polar, each in its smallest cell, at chemical potentials midway between those of the film's equilibria with its two neighbouring solids. In rev-vdW-DF2's tests of this slab with Cl, CO and an adatom, a finer k-mesh than the energies' moved an energy of adsorption by up to 0.01 eV (0.6%), a wider cell (where the site was the same) by 0.007 eV (0.3%), and more held layers by 0.02 eV (1.1%), where the percentages are of those energies' mean size. Its low work function can bring the program's warning of density in the vacuum, but 7.5 Å more vacuum moved the energies of HN(CH₃)₂, CH₃ and Br by at most 0.001 eV (0.1% of their binding).", "method": "Plane-wave PAW DFT. rev-vdW-DF2 made the structures and vibrations, from starts that learned potentials proposed, and r²SCAN+rVV10, optB88-vdW and RPBE are single points on those structures. optB88-vdW is close kin to rev-vdW-DF2, so their agreement shows little, and RPBE has no dispersion, so it binds large fragments too weakly. A star marks what is adsorbed. Each fragment is alone in its cell on a clean face, where a film that grows is crowded and rough. Energies are electronic, with no zero-point energy unless they say so. The slab is Sc32Si32, with its lowest 32 atoms held, in a cell of 1.16 nm² by 22.5 Å, with a dipole correction. Its k-mesh is 2×2 shifted for structures and 3×3 for energies, which are extrapolated from a Gaussian smearing of 0.2 eV. Each energy had a search for lower electronic states. rev-vdW-DF2's also tested for a magnet, and the other methods have spin only where it found one. Free molecules and solids were relaxed in rev-vdW-DF2 too, in cells and meshes of their own, and each method has one cutoff for them and the slab. Atoms count as bonded within 1.22 times the sum of their covalent radii plus 0.1 Å, and hollows of different stacking aren't told apart. Wavenumbers are with the slab held still, so by the reduced mass the stretch of a bond to one of its atoms is too low, by up to about half where that atom is much the lighter.", "search": "The learned potential PET-MAD relaxed 32 starts, which were made by docking it at random sites. Another learned potential relaxed 48 more starts. DFT relaxed 3 of the proposed structures.", "known_errors": ["Against 9 binding energies of H, O and small molecules on Ru, Rh and Ir, derived from measurements, the mean absolute error was 0.33 eV (29% of the mean size) in rev-vdW-DF2, 0.49 (43%) in r²SCAN+rVV10, 0.33 (29%) in optB88-vdW and 0.29 (25%) in RPBE. In rev-vdW-DF2, all of them were too strong. RPBE's error is mostly that of NH₃ and two alkanes, which it binds too weakly or not at all. In rev-vdW-DF2, 7 differences between them of over 0.2 eV (0.61 on average) were 25% off, and 100% had the right sign. So rev-vdW-DF2 missed our pass mark (0.2 eV and 25%, with differences under 50% off and 85% right in sign). Trends between faces are barely tested. No measured case had a halogen, a precursor or a large ligand, or was on Mo or a compound.", "A random 75 early fragments were searched again, about three times as hard and from another seed. In rev-vdW-DF2 that found a state over 0.1 eV lower (3% of a mean formation energy) in 6 of them, by at most 0.8 eV. The larger ones among them had had about 50 to 65 starts on PET-MAD, where later ones have 112."], "adsorption_energy_eV": {"reaction": "I(g) → I*", "unpaired_electrons_in_the_gas": 1, "rev-vdW-DF2": -3.85, "r²SCAN+rVV10": -3.99, "optB88-vdW": -3.9, "RPBE": -3.44, "range": "0.55 eV, 14% of their mean size (0.14 eV without RPBE)", "signs": "agree"}, "formation_energy_eV": {"reaction": "HI(g) → I* + 0.5 H2(g)", "rev-vdW-DF2": -2.72, "r²SCAN+rVV10": -2.9, "optB88-vdW": -2.83, "RPBE": -2.4, "range": "0.50 eV, 18% of their mean size (0.18 eV without RPBE)", "signs": "agree"}, "desorption": {"about": "Whole, by detailed balance with an ideal gas, assuming that every collision sticks with no barrier, on 15 sites a nm². It may react sooner. The adsorbate's atoms vibrate harmonically on a rigid slab, with imaginary modes and those under 50 cm⁻¹ raised to that, which understates the entropy of what is loosely bound.", "°C": [200, 300, 400], "rev-vdW-DF2_zero_point_change_on_adsorbing_eV": 0.01, "free_energy_of_adsorption_at_10_Pa_eV": {"rev-vdW-DF2": [-2.87, -2.67, -2.47], "r²SCAN+rVV10": [-3.02, -2.82, -2.62], "optB88-vdW": [-2.93, -2.73, -2.53], "RPBE": [-2.46, -2.26, -2.06]}, "log10_rate_constant_per_s": {"rev-vdW-DF2": [-26.7, -19.7, -14.7], "r²SCAN+rVV10": [-28.3, -21.0, -15.8], "optB88-vdW": [-27.3, -20.2, -15.1], "RPBE": [-22.4, -16.1, -11.7], "range": [5.9, 4.9, 4.1], "range_without_RPBE": [1.6, 1.3, 1.1]}}, "in_rev-vdW-DF2": {"bonded": "I to 2 Sc", "bonds_to_the_slab_Å": {"I1–Sc(s)": [3.01, 3.01]}, "bader_charge_e": -0.71, "work_function_eV": {"clean": 2.93, "with_it": 3.57}, "d_band_centre_of_the_bonded_atoms_when_clean_eV": 1.38, "largest_move_of_a_slab_atom_Å": 0.17, "wavenumbers_cm-1": "39 42 96", "poses_and_their_eV_above_it_on_the_structures_mesh": [["I to 2 Sc", 0.0], ["I to 2 Sc", 0.21]], "structure_Å": "I1 0.00 0.00 2.61; Sc(s) -1.17 -1.28 0.14; Sc(s) 1.17 1.27 0.14"}, "run_times": ["a search for a fragment's poses with the learned potential PET-MAD (65 atoms): 87 s on 16 vCPUs (Intel Xeon).", "relaxations with a learned potential, and not DFT (65 atoms): 5 s on one shared H100.", "rev-vdW-DF2 relaxation of a slab, 4 runs (64 to 65 atoms): 29 to 120 s each on 16 vCPUs (AMD EPYC, Intel Xeon).", "rev-vdW-DF2 single point on a slab, with a search for lower electronic states, 3 runs (64 to 65 atoms): 38 to 531 s each on 16 vCPUs (AMD EPYC, Intel Xeon).", "r²SCAN+rVV10 single point on a slab, with a search for lower electronic states, 2 runs (64 to 65 atoms): 158 to 267 s each on 16 vCPUs (Intel Xeon).", "optB88-vdW single point on a slab, with a search for lower electronic states, 2 runs (64 to 65 atoms): 47 to 61 s each on 16 vCPUs (AMD EPYC, Intel Xeon).", "RPBE single point on a slab, with a search for lower electronic states, 2 runs (64 to 65 atoms): 60 to 78 s each on 16 vCPUs (Intel Xeon).", "rev-vdW-DF2 force constants of an adsorbate by finite differences in the DFT code (65 atoms): 120 s on 16 vCPUs (Intel Xeon)."]}